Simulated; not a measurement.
{"formula": "Ag7Ge", "space_group": "Fm-3m", "property": "optical response and colour of a metal", "method": {"name": "r²SCAN", "program": "dft", "known_error": "In our tests on 21 metals, its reflectance near 633 nm missed the measured one by 4 percentage points in the median, but by 19 to 28 in copper, TiN and AuAl₂, and in an earlier test by 38 in VN."}, "notes": ["The spectrum is that of independent particles, without local fields or spin–orbit coupling. The free electrons' damping isn't calculated, but taken as 0.1 eV. The transitions between bands are smeared by 0.1 eV, and their lifetimes, which would smooth peaks and dips, are left out.", "A reflectance is a flat surface's at normal incidence, and the colour is that of its mirror reflection in daylight. They and ε are means over polarisations. The film is free-standing and has that mean ε, and the sunlight is AM1.5G. The sphere is far smaller than the wavelength, and a value for a range is a mean over photon energy.", "r²SCAN puts the filled d bands of Ag too high, so any transitions from them begin too low, in a true metal by some tenths of an eV.", "The lowest plasmon is taken as the first energy at which ε₁ rises through zero with an ε₂ under 2, or under 5 if that zero is sharp."], "values": {"unscreened_plasma_energy_of_free_electrons_eV": 6.69, "lowest_plasmon_eV": null, "interband_onset_eV": null, "reflectance_percent": {"450 nm": 77, "550 nm": 81, "633 nm": 84, "650 nm": 84}, "permittivity_at_633_nm": {"ε1": -21, "ε2": 9.8}, "interband_ε2": {"0.5 eV": 72, "0.75 eV": 79, "1 eV": 50, "1.25 eV": 29, "1.5 eV": 20, "2 eV": 8.5, "3 eV": 3.0, "5 eV": 4.1}, "plasmonic_quality_−ε1/ε2_at_633_nm": 2.2, "colour_CIELAB": {"L*": 92, "a*": 1, "b*": 4, "C*": 4}, "sunlight_absorbed_by_an_opaque_piece_percent": 19, "daylight_through_a_10_nm_film_percent": 35, "absorption_of_a_small_sphere_in_water_um2_per_um3": {"400 to 700 nm": 25, "700 to 1350 nm": 2.0}, "mean_interband_ε2_from_800_to_2500_nm": 50}, "structure": {"cell": {"a": 8.213}, "sites": [["Ag", "4a", 0, 0, 0], ["Ag", "24d", 0, 0.25, 0.25], ["Ge", "4b", 0.5, 0.5, 0.5]], "relaxed_in": "r²SCAN", "starting_structure": "a guess, made by putting other elements into a known structure and scaling its cell"}, "ground_state": {"method": "r²SCAN", "program": "dft", "energy_above_hull_meV_per_atom": 69, "magnetic_order": "none"}, "notes_on_the_results": {"notes": ["The mean ε₁ first rises through zero at 7.70 eV, but with an ε₂ of 2.2 that is too damped to count as a plasmon. With such a loss a zero counts only if its width is under a fifth of its energy, and this one's width is more than that energy. The mean ε has no plasmon up to 23 eV.", "Up to 8 eV, the mean ε₂ of the transitions between bands has a local peak of 6.1 at 4.1 eV. It is already over 1 at 0.3 eV, the lowest energy that is looked at, so no onset is given.", "Between 0.5 and 5 eV, a small sphere of it in water absorbs with its most prominent peak at 3.12 eV, where its cross-section for each volume is 99 μm² per μm³ and ε is −3.8 + 3.4i. The sphere's plasmon needs ε₁ near −3.5 and a small ε₂."]}, "run_times": {"this_property": ["r²SCAN single point with independent-particle optics (8 atoms, 432 k-points, 117 bands, k·p interpolation between the k-points): 37 s on 4 vCPUs (AMD EPYC)."]}}